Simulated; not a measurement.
{"formula": "LaAuCd2", "space_group": "Cmcm", "property": "relaxed structure and formation energy", "method": {"name": "r²SCAN", "program": "our DFT code", "known_error": "On alloys and other crystals with few anions or none in our tests, it missed measured formation enthalpies by 0.05 eV per atom and volumes by 1.5% on average. Its competing phases and elements may have used any of our builds. Put on one zero, their energies agreed within 0.13 meV per atom in nine of ten, but about one magnetic run in fifty ended in another state."}, "notes": ["The values with spin–orbit coupling rest on a further run, with no atom moved. All the others leave it out. In our tests on six compounds, our DFT code and VASP differed by 0.01 eV per atom on average in the coupling's effect on the formation energy.", "The hull is built from a list of measured and predicted phases of these elements, in the same method. Most of those were relaxed by a learned potential and then loosely by DFT, which in a few left the potential's cell as it was.", "In our tests the cohesive energies of 22 transition metals missed by 0.4 eV per atom on average, and a compound carries its elements' errors in proportion.", "The states at the Fermi level are averaged over about 0.1 eV.", "The formation energy is relative to double hcp La, fcc Au and hcp Cd.", "Our list of phases has no other structure of this formula, so none was compared."], "structure": {"cell": {"a": 4.641, "b": 10.417, "c": 8.019}, "sites": [["La", "4c", 0, 0.0721, 0.25], ["Au", "4c", 0, 0.7775, 0.25], ["Cd", "8f", 0, 0.3637, 0.0564]], "relaxed_in": "r²SCAN", "before_relaxation": {"source": "a calculated one from the Open Quantum Materials Database", "space_group": "Cmcm", "cell": {"a": 4.612, "b": 10.425, "c": 8.184}, "sites": [["La", "4c", 0, 0.0705, 0.25], ["Au", "4c", 0, 0.7755, 0.25], ["Cd", "8f", 0, 0.3635, 0.0555]]}}, "values": {"formation_energy_eV_per_atom": -0.582, "energy_above_hull_meV_per_atom": 0, "cohesive_energy_eV_per_atom": 2.96, "band_gap_eV": 0.0, "states_at_fermi_level_per_eV_per_atom": 0.51, "unenhanced_sommerfeld_coefficient_mJ_per_K2_per_mol_of_atoms": 1.2, "density_g_per_cm3": 9.61, "volume_Å3_per_atom": 24.23, "magnetic_order": "none", "formation_energy_with_spin_orbit_eV_per_atom": -0.595, "band_gap_with_spin_orbit_eV": 0.0, "states_at_fermi_level_with_spin_orbit_per_eV_per_atom": 0.49, "dimensions_of_bonding": 3, "is_polar": false, "nearest_neighbours_Å": {"Au–Cd": 2.86, "La–Au": 3.07}, "neighbours": {"La": "3 Au (1 at 3.07 and 2 at 3.16 Å) and 10 Cd (2 at 3.41, 4 at 3.45 and 4 at 3.54 Å)", "Au": "6 Cd (2 at 2.86 and 4 at 2.93 Å) and 3 La (1 at 3.07 and 2 at 3.16 Å)", "Cd": "3 Au (1 at 2.86 and 2 at 2.93 Å), 4 Cd (1 at 2.98, 1 at 3.10 and 2 at 3.44 Å) and 5 La (1 at 3.41, 2 at 3.45 and 2 at 3.54 Å)"}, "lowest_mixture_of_other_formulas": [{"formula": "LaAuCd", "space_group": "P-62m", "share_of_atoms": 0.414, "formation_energy_eV_per_atom": -0.735, "structure_is_from": "the Materials Project"}, {"formula": "La13Cd58", "space_group": "P6_3/mmc", "share_of_atoms": 0.306, "formation_energy_eV_per_atom": -0.337, "structure_is_from": "the Materials Project"}, {"formula": "LaAu2Cd2", "space_group": "I4/mmm", "share_of_atoms": 0.28, "formation_energy_eV_per_atom": -0.608, "structure_is_from": "OQMD"}], "energy_above_that_mixture_meV_per_atom": -4}, "notes_on_the_results": {"notes": ["DFT reaches this structure both by itself and after a learned potential has taken the relaxation's first steps. No distortion of lower symmetry was looked for, except any that an order of spins or orbitals brings, so the crystal may be unstable against one.", "No lower state came from starting with parallel or opposed spins."]}, "run_times": {"relaxation_and_ground_state": ["The learned potential PET-MAD, first guess at the structure, which DFT may not use (8 atoms): 10 s on 4 vCPUs (Intel Xeon).", "Our DFT code, r²SCAN single point, 8 runs (8 atoms): from 14 s (192 k-points, light settings) to 45 s (192 k-points, spin-polarised, light settings) on 4 vCPUs (Intel Xeon), summing to 4.1 min.", "Our DFT code, r²SCAN single point, 4 runs (16 atoms, 96 k-points, spin-polarised, light settings): 20 to 31 s each on 16 vCPUs, summing to 1.7 min.", "Our DFT code, r²SCAN relaxation (8 atoms, 240 k-points, 6 steps): 41 s on 16 vCPUs (Intel Xeon).", "Our DFT code, r²SCAN relaxation (8 atoms, 80 k-points, 4 steps): 30 s on 4 vCPUs (Intel Xeon).", "Our DFT code, r²SCAN single point with band energies (8 atoms, 240 k-points, bands at 193 k-points): 23 s on 16 vCPUs (Intel Xeon).", "Our DFT code, r²SCAN single point with density of states (8 atoms, 108 k-points, 864-point k-mesh for the density of states): 10 s on 16 vCPUs (Intel Xeon).", "Our DFT code, r²SCAN+SOC single point with density of states (8 atoms, 108 k-points, 864-point k-mesh for the density of states): 55 s on 16 vCPUs (Intel Xeon).", "Together these used 80 vCPU-minutes."]}}